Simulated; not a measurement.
{"formula": "C8H10K2N2Zn", "space_group": "C2/c", "property": "Seebeck coefficient against doping and temperature", "of": {"carriers": "electrons"}, "method": {"name": "Boltzmann equation at a constant relaxation time, on r²SCAN's bands with spin–orbit coupling and without rVV10", "program": "The DFT code and BoltzTraP2 26.3.1", "known_error": "In our only tests with gaps over 1 eV in r²SCAN, on three oxides and TiCoSb, whose gaps reach 2.2 eV, it fell short of all 14 measured coefficients, typically by a third. Our checks add no k-points between the lines that a note describes, so a value can occasionally be off by several times what they show, above all where many bands cross near an edge, as in a supercell."}, "notes": ["Each mass is that of one parabolic band with as many electrons and the same conductivity or Seebeck coefficient.", "The values without an axis are for grains of all orientations side by side. In so low a symmetry the axes are the conductivity's principal ones, which are found anew at each doping and temperature.", "While one sign of carrier conducts, the coefficient depends on how the relaxation time changes with energy, and not on its length. The second set of values has scattering in proportion to the density of states, which in doped crystals missed measurements by more, nearly always falling short, and sometimes had the wrong sign.", "Doping only moves the Fermi level in the static crystal's bands, which is crude at 10²¹ per cm³. Phonon drag and polarons are left out, and whether the crystal can be so doped or so heated isn't calculated.", "The remaining notes are on the crystal's structure and ground state.", "The gap in r²SCAN+rVV10 is typically 20 to 30% too narrow, by our tests."], "caution": "Some of these results are doubtful; see the notes after them.", "structure": {"cell": {"a": 14.693, "b": 12.473, "c": 7.048, "beta": 111.52}, "sites": [["K", "4c", 0.25, 0.25, 0], ["K", "4e", 0, 0.1121, 0.25], ["Zn", "4e", 0, 0.8196, 0.25], ["C", "8f", 0.0752, 0.2656, 0.6118], ["C", "8f", 0.0994, 0.0889, 0.96], ["C", "8f", 0.1259, 0.3039, 0.5241], ["C", "8f", 0.1607, 0.0329, 0.0853], ["N", "8f", 0.119, 0.4199, 0.0441], ["H", "8f", 0.059, 0.3873, 0.0616], ["H", "8f", 0.1028, 0.4174, 0.8907], ["H", "8f", 0.1189, 0.499, 0.0789], ["H", "8f", 0.1692, 0.3364, 0.4446], ["H", "8f", 0.2126, 0.0172, 0.6964]], "relaxed_in": "r²SCAN+rVV10", "starting_structure": "a measured one from the Crystallography Open Database"}, "values": {"net_doping_per_cm3": [1e+18, 1e+19, 1e+20, 1e+21], "seebeck_coefficient_microvolt_per_K": {"300 K": [-701, -503, -304, -103], "600 K": [-751, -553, -354, -156], "900 K": [-786, -588, -389, -192]}, "seebeck_coefficient_with_scattering_by_density_of_states_microvolt_per_K": {"300 K": [-681, -483, -287, -108], "600 K": [-754, -555, -357, -164], "900 K": [-788, -589, -391, -194]}, "seebeck_coefficient_by_axis_microvolt_per_K": {"best conducting": {"300 K": [-690, -491, -292, -88], "600 K": [-732, -534, -335, -132], "900 K": [-764, -566, -367, -168]}, "second": {"300 K": [-700, -502, -306, -128], "600 K": [-773, -575, -377, -180], "900 K": [-806, -607, -409, -210]}, "third": {"300 K": [-748, -549, -348, -118], "600 K": [-777, -579, -380, -182], "900 K": [-811, -612, -414, -217]}}, "conductivity_over_relaxation_time_1e18_per_ohm_m_s": {"300 K": [0.0058, 0.057, 0.56, 4.5], "600 K": [0.0038, 0.038, 0.38, 3.3], "900 K": [0.003, 0.03, 0.3, 2.7]}, "conductivity_over_relaxation_time_by_axis_1e18_per_ohm_m_s": {"best conducting": {"300 K": [0.011, 0.11, 1.0, 7.8], "600 K": [0.0064, 0.063, 0.62, 5.0], "900 K": [0.0046, 0.045, 0.45, 3.8]}, "second": {"300 K": [0.0039, 0.039, 0.38, 3.2], "600 K": [0.0029, 0.029, 0.29, 2.7], "900 K": [0.0025, 0.025, 0.25, 2.4]}, "third": {"300 K": [0.0026, 0.026, 0.26, 2.4], "600 K": [0.0023, 0.023, 0.23, 2.1], "900 K": [0.002, 0.02, 0.2, 1.9]}}, "fermi_level_above_the_conduction_band_bottom_eV": {"300 K": [-0.16, -0.1, -0.04, 0.04], "600 K": [-0.37, -0.25, -0.13, 0.01], "900 K": [-0.59, -0.41, -0.23, -0.03]}, "conductivity_mass_in_electron_masses": {"300 K": [4.9, 4.9, 5.0, 6.3], "600 K": [7.3, 7.3, 7.4, 8.6], "900 K": [9.3, 9.3, 9.4, 10]}, "seebeck_mass_in_electron_masses": {"300 K": [5.0, 5.0, 4.9, 3.7], "600 K": [3.7, 3.7, 3.6, 3.2], "900 K": [3.2, 3.2, 3.2, 3.0]}, "highest_power_factor_over_relaxation_time_1e10_W_per_m_K2_s": {"300 K": 7.1, "600 K": 8.4, "900 K": 10}, "doping_at_that_power_factor_per_cm3": {"300 K": 4e+20, "600 K": 7e+20, "900 K": 1e+21}, "seebeck_coefficient_at_that_power_factor_microvolt_per_K": {"300 K": -191, "600 K": -192, "900 K": -192}, "gap_of_these_bands_eV": 5.15}, "ground_state": {"method": "r²SCAN+rVV10", "program": "dft", "energy_above_hull_meV_per_atom": 384, "magnetic_order": "none"}, "notes_on_the_results": {"notes": ["The bands have a gap of 5.15 eV, against a gap of 5.15 eV without spin–orbit coupling.", "Within 0.3 eV of their bottom, the conduction bands have minima at Γ (one valley) and at the zone-boundary point k = (0, 0, 0.5) (one valley, 0.08 eV higher). Here k is in the reciprocal axes of the conventional cell. Valleys with a barrier of under 15 meV between them count as one. Where two bands cross, the interpolation can make the crossing look like a valley.", "The sums count the calculated bands' states within 1.2 eV of the band edges, with BoltzTraP2's limit on the Fermi function's argument (fd._FD_XMAX) set to 60. For the second set, our script finds the mean squared velocity at each energy in bins of 0.005 meV, on up to eight randomly shifted k-meshes.", "BoltzTraP2 interpolated the bands from 1,016 k-points that symmetry leaves distinct, and misses further points near the edges by about 1 meV. The crystal's lattice planes lie up to 9.2 Å apart, so each k-point near a band edge was put on a line of 16 across the zone, at right angles to those planes. As a check, the sums were repeated with lines of half as many, with other random shifts. That changes the given tables of Seebeck coefficients and conductivities by 2% or less, with a coefficient's size taken as at least 86 μV/K and at most 500.", "The highest power factor is sought among the dopings of 10¹⁷ to 10²¹ per cm³ that give the coefficient the carriers' own sign, and leave the Fermi level within 0.5 eV of the gap. At 900 K it is still rising at one of those limits.", "The remaining notes are on the crystal's structure and ground state.", "Its volume ends 7% smaller than in the measured structure from which it began."]}, "run_times": {"this_property": ["r²SCAN single point, 2 runs (46 atoms): 8 s (18 k-points) and 14 s (75 k-points) on 16 vCPUs (AMD EPYC).", "r²SCAN single point with band energies, 2 runs (46 atoms, 18 k-points): 10 s (bands at 16 k-points) and 17 s (bands at 50 k-points) on 16 vCPUs (AMD EPYC).", "r²SCAN+SOC single point with band energies, 2 runs (46 atoms, 18 k-points): 31 s (bands at 24 k-points) and 74 s (bands at 83 k-points) on 16 vCPUs (Intel Xeon).", "r²SCAN+SOC single point with band energies, 5 runs (46 atoms, 18 k-points): from 2.9 min to 14 min (both of those: bands at 188 k-points) on 16 vCPUs (Intel Xeon), summing to 40 min.", "BoltzTraP2, band interpolation and Boltzmann transport, 2 runs (46 atoms, 31 bands): 35 s (500 irreducible k-points) and 48 s (1,016 irreducible k-points) on 4 vCPUs (Intel Xeon).", "BoltzTraP2, band interpolation and search for valleys (46 atoms, 31 bands, 79 irreducible k-points): 1 s on 4 vCPUs (AMD EPYC).", "Together these used 12 vCPU-hours."]}}